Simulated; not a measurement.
{"step": "chain-C6* → 2 CCC*", "abbreviations": {"chain-C6": "a chain of bare carbon atoms, C6"}, "face": "CoSi(100)", "about": "Part of a survey of atoms and small clusters of C, B, Si and P, some with N or O, which a precursor or co-reactant might leave in the thermal atomic layer deposition of CoSi on itself. The slab was cut from the crystal at rev-vdW-DF2's lattice (a = 4.419 Å), and is 7.5 Å thick, with its lowest 50% of atoms held and Co and Si outermost. In rev-vdW-DF2 it had the lowest surface energy, by only 1 to 3%, of 29 endings of 6 low-index faces that aren't polar, each in its smallest cell, at chemical potentials midway between those of the film's equilibria with its two neighbouring solids. In rev-vdW-DF2's tests of this slab with Cl, CO and an adatom, a finer k-mesh than the energies' moved an energy of adsorption by up to 0.008 eV (0.5%), a wider cell (where the site was the same) by 0.005 eV (0.3%), and more held layers by 0.01 eV (0.7%), where the percentages are of those energies' mean size. The clean slab has no moment in rev-vdW-DF2, but r²SCAN+rVV10 has a magnetic state that is 20 meV an atom lower, which isn't used.", "method": "Plane-wave PAW DFT in our DFT code. rev-vdW-DF2 made the structures and vibrations, from starts that learned potentials proposed, and r²SCAN+rVV10, optB88-vdW and RPBE are single points on those structures. optB88-vdW is close kin to rev-vdW-DF2, so their agreement shows little, and RPBE has no dispersion, so it binds large fragments too weakly. A star marks what is adsorbed. Each fragment is alone in its cell on a clean face, where a film that grows is crowded and rough. Energies are electronic, with no zero-point energy unless they say so. The slab is Co48Si48, with its lowest 48 atoms held, in a cell of 1.17 nm² by 22.5 Å, with a dipole correction. Its k-mesh is 2×2 shifted for structures and 3×3 for energies, which are extrapolated from a Gaussian smearing of 0.2 eV. Each energy had a search for lower electronic states. rev-vdW-DF2's also tested for a magnet, and the other methods have spin only where it found one. Wavenumbers are with the slab held still, so by the reduced mass the stretch of a bond to one of its atoms is too low, by up to about half where that atom is much the lighter. Reactants and products are each at their lowest found, and apart, from runs that aren't among those timed here. Atoms count as bonded within 1.22 times the sum of their covalent radii plus 0.1 Å, and hollows of different stacking aren't told apart.", "search": "The learned potential PET-MAD began 18 scans and 40 guesses with the bonds half made, and refined the lowest, which it also tried at 24 other places. Another learned potential climbed from 32 copies of the lowest tops. A second search began from a low pose of chain-C6* that DFT had relaxed. DFT tried 3 of the lowest paths, and a lower one may exist. Moves between sites and conformers are taken to be faster than the step. One calculator jumped between all these structures, which is the likely cause of any warning on its trajectory's energy.", "known_errors": ["Against 15 barriers of small molecules on Ru, Rh, Ir and NiAl, derived from measurements (three are those of functionals that match molecular beams, one of them RPBE), the mean absolute error was 0.41 eV (46% of the mean size) in rev-vdW-DF2, 0.50 (55%) in r²SCAN+rVV10, 0.35 (39%) in optB88-vdW and 0.16 (18%) in RPBE. On average rev-vdW-DF2 put the 7 from the gas 0.56 eV (77%) too low, the 5 splittings on the surface 0.29 eV (31%) too low and the 3 recombinations 0.28 eV (22%) too high. In rev-vdW-DF2, 29 differences between them of over 0.2 eV (0.87 on average) were 58% off, and 86% had the right sign. So rev-vdW-DF2 missed our pass mark (0.2 eV and 25%, with differences under 50% off and 85% right in sign). RPBE met it. Trends between faces are barely tested. No measured case had a halogen, a precursor or a large ligand, or was on Mo or a silicide.", "No measured case had B, Si, P, a bare cluster or a C–C scission, and the error in an energy of formation grows with each atom.", "A random 162 steps were searched again on PET-MAD alone, about three times as hard and from another seed. In rev-vdW-DF2 its top was over 0.1 eV lower (about 14% of a typical barrier) in 24, and that much higher in 11. Only 10 of the lower ones were converged saddles that lead to the products, and those were at most 0.5 eV lower.", "As a test of the program alone, VASP made r²SCAN+rVV10 single points on the same structures for 1099 steps of smaller fragments without spin. Its barriers differed from our DFT code's by a mean 0.004 eV (0.6% of their mean size), and by at most 0.03."], "outcome": "The top is a saddle that was converged on DFT's forces, with a negative curvature along its mode. DFT relaxations from its two sides gave the structures before and after it. Those could stop at 0.05 eV/Å, so either may be a shelf and no true minimum.", "top_above_the_reactants_eV": {"rev-vdW-DF2": 1.67, "r²SCAN+rVV10": 1.59, "optB88-vdW": 1.91, "RPBE": 2.07, "range": "0.48 eV, 27% of their mean size (0.32 eV without RPBE)"}, "reaction_energy_eV": {"rev-vdW-DF2": 0.22, "r²SCAN+rVV10": -0.09, "optB88-vdW": 0.48, "RPBE": 0.87, "range": "0.96 eV, 231% of their mean size (0.57 eV without RPBE)", "signs": "differ"}, "rates": {"about": "By transition-state theory, at kT/h over the highest in free energy of the top and the two sides, with no tunnelling, diffusion or count of equivalent paths. Where two fragments meet, a constant is per site, and is to be multiplied by both coverages. The adsorbate's atoms vibrate harmonically on a rigid slab, with imaginary modes and those under 50 cm⁻¹ raised to that, which understates the entropy of what is loosely bound.", "°C": [200, 300, 400], "forward": {"rev-vdW-DF2_zero_point_change_to_the_top_eV": -0.08, "rev-vdW-DF2_prefactor_over_the_top_at_300_°C_per_s": "1.5e+12", "log10_rate_constant_per_s": {"rev-vdW-DF2": [-4.7, -1.8, 0.3], "r²SCAN+rVV10": [-3.9, -1.1, 0.9], "optB88-vdW": [-7.3, -3.9, -1.5], "RPBE": [-9.0, -5.3, -2.7], "range": [5.1, 4.2, 3.6], "range_without_RPBE": [3.4, 2.8, 2.4]}}, "backward": {"rev-vdW-DF2_zero_point_change_to_the_top_eV": -0.05, "rev-vdW-DF2_prefactor_over_the_top_at_300_°C_per_s": "1.3e+13", "log10_rate_constant_per_s": {"rev-vdW-DF2": [-1.8, 0.8, 2.7], "r²SCAN+rVV10": [-4.4, -1.3, 0.9], "optB88-vdW": [-1.7, 1.0, 2.8], "RPBE": [0.8, 3.0, 4.5], "range": [5.2, 4.3, 3.6], "range_without_RPBE": [2.7, 2.3, 1.9]}}}, "in_rev-vdW-DF2": {"apart": {"chain-C6*": "C to 1 Co and 1 Si (×2); C to 1 Si; C to 1 Co", "CCC*": "C to 2 Co and 2 Si; C to 2 Co and 1 Si (×2)"}, "along_the_path": {"before": {"eV_against_the_top_on_the_structures_mesh": -0.86, "parting_C3–C4_Å": 1.47, "bonded": "C to 1 Co and 2 Si; C to 2 Co and 1 Si (×2); C to 1 Co; C to 1 Co and 1 Si"}, "top": {"eV_against_the_top_on_the_structures_mesh": 0.0, "parting_C3–C4_Å": 2.12, "bonded": "C to 1 Co and 2 Si; C to 2 Co and 1 Si (×2); C to 1 Co; C to 1 Co and 1 Si"}, "after": {"eV_against_the_top_on_the_structures_mesh": -0.63, "parting_C3–C4_Å": 3.25, "bonded": "C to 1 Co and 2 Si; C to 2 Co and 1 Si (×2); C to 1 Co (×2)"}}, "at_the_top": {"bonds_to_the_slab_Å": {"C1–Si(s)": [1.89, 2.19], "C1–Co(s)": [1.89], "C2–Co(s)": [2.0, 2.2], "C2–Si(s)": [2.18], "C3–Si(s)": [1.86], "C3–Co(s)": [2.14, 2.2], "C4–Co(s)": [1.83], "C6–Co(s)": [1.79], "C6–Si(s)": [2.35]}, "own_bonds_Å": {"C1–C2": 1.41, "C2–C3": 1.38, "C4–C5": 1.33, "C5–C6": 1.31}, "bader_charge_e": -2.96, "bader_charges_e": {"C1": -0.96, "C2": -0.43, "C3": -0.84, "C4": -0.22, "C5": -0.15, "C6": -0.38}, "work_function_eV": {"clean": 4.79, "with_it": 5.2}, "d_band_centre_of_the_bonded_atoms_when_clean_eV": -1.11, "largest_move_of_a_slab_atom_Å": 0.22, "wavenumbers_cm-1": "459i 169 258 286 298 350 368 376 416 432 479 505 549 591 1011 1301 1371 1566", "structure_Å": "C1 0.00 0.00 0.98; C2 -0.95 -1.04 0.93; C3 -1.08 -2.41 1.07; C4 0.69 -3.50 1.49; C5 1.58 -2.69 2.04; C6 2.59 -1.99 1.56; Si(s) -1.26 0.27 -0.79; Si(s) 1.58 -0.48 0.07; Co(s) 0.33 1.61 0.04; Co(s) -0.15 -2.10 -0.83; Co(s) -2.67 -1.37 -0.03; Si(s) -1.76 -3.74 -0.02; Co(s) 0.48 -4.58 0.03; Co(s) 3.55 -1.59 0.10"}}, "run_times": ["a search for a fragment's poses with the learned potential PET-MAD (102 atoms): 626 s on 16 vCPUs (Intel Xeon).", "a search for a step's saddles with the learned potential PET-MAD, 2 runs (102 atoms): 734 to 1,425 s each on 16 vCPUs (AMD EPYC, Intel Xeon).", "rev-vdW-DF2 search for a saddle and its ends in our DFT code, with the learned potential PET-MAD choosing the steps, 3 runs (102 atoms): 359 to 802 s each on 16 vCPUs (AMD EPYC).", "rev-vdW-DF2 relaxation of a slab in our DFT code (96 atoms): 26 s on 16 vCPUs (AMD EPYC).", "rev-vdW-DF2 single point on a slab in our DFT code, with a search for lower electronic states, 3 runs (96 to 102 atoms): 20 to 932 s each on 16 vCPUs (AMD EPYC).", "r²SCAN+rVV10 single point on a slab in our DFT code, with a search for lower electronic states, 2 runs (96 to 102 atoms): 140 to 218 s each on 16 vCPUs (AMD EPYC).", "optB88-vdW single point on a slab in our DFT code, with a search for lower electronic states, 2 runs (96 to 102 atoms): 38 to 68 s each on 16 vCPUs (AMD EPYC).", "RPBE single point on a slab in our DFT code, with a search for lower electronic states, 2 runs (96 to 102 atoms): 33 to 90 s each on 16 vCPUs (AMD EPYC, Intel Xeon).", "searches for saddles and their ends with a learned potential, and not DFT (102 atoms): 29 s on one shared H100.", "rev-vdW-DF2 force constants of an adsorbate by finite differences in our DFT code (102 atoms): 2,367 s on 16 vCPUs (Intel Xeon)."]}